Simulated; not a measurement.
{"material": "Bi on ZnSe(110)", "family": "semiconductors under one contact", "design": {"semiconductor": "ZnSe", "face": "(110)", "contact": "Bi"}, "name": "Bi on ZnSe(110)", "semiconductor": "ZnSe", "semiconductor_face": "(110)", "contact": "Bi", "contact_structure": "arsenic type", "contact_space_group": "R-3m", "spin": "none, so any magnetic order is left out", "terminating_element": null, "segregated_element": null, "method": "Periodic cells of alternating semiconductor and contact, each with two interfaces and its own orientation of the contact, which takes the strain. The learned potential PET-MAD chose each cell's endings and arrangement. Our DFT code then relaxed all but the semiconductor's middle in r²SCAN (PAW, 480 eV). A barrier joins r²SCAN's Fermi level to the bulk's HSE06 band edges through the electrostatic potential in that middle, with spin–orbit coupling in the valence edge. It and the interface energy are means of the cell's two interfaces. The interface energy is against the bulk semiconductor and the strained contact, whose strain energy is the learned potential's, at the chemical potentials given, which are in the middle of any range that is left free, and against the pure element for any added atoms. That with no reservoir has each cell at the potentials that favour it least, of those that the two crystals allow. A relaxation has settled once its forces are under 0.12 eV/Å and the next step promises under 0.03 eV, or once they are under 0.35 eV/Å and two steps have gained under 0.03 eV.", "check_against_measurements": {"summary": "The calculated electron barriers were compared with 84 published values, for cleanly laid metals and a few silicides on 16 semiconductors, and their difference between two semiconductors under one contact was 0.42 eV off (root mean square), or 0.38 eV without two partly finished cases. Diamond, SiC, GaN and ZnO were then set aside, as their barriers had been 0.6 to 1.2 eV off in separate checks of changing the contact, and on the other eleven it was 0.30 eV off, against 0.58 eV for predicting none, with barriers that were 0.16 eV too low on average, and nearly 0.4 eV on ZnS, ZnTe and CdTe. The difference between two contacts on one III–V crystal was worse than predicting none, and so was that between two nitrides or other such compounds on Si or Ge. On Ge, counting a later comparison, six of the seven contacts that were calculated under 0.35 eV measure 0.49 to 0.60. The ordered alloys, InAs, GaSb, AlSb, AlP, BP, BAs, BeTe, CdSe, the polar faces of CdS, compound contacts on any of these but Si and Ge, hole barriers, interface energies and the effect of changing the face are unchecked.", "properties": {"electron barrier": {"bar": "missed, with an error in a change of 0.42 eV, against a bar of 0.40 and 1.50 for predicting no change, once two partly finished cases are counted", "least_change_taken_as_resolved": "0.45 eV"}}, "failed": {"a barrier's change between two contacts on one III–V crystal": "an error in a change of 0.22 eV, against a bar of 0.40 and 0.17 for predicting no change", "a barrier's change between two nitrides or other such compounds on Si or Ge": "an error in a change of 0.36 eV, against a bar of 0.40 and 0.26 for predicting no change"}}, "notes": ["every interface is clean and at 0 K; the search lets the outer 3 to 4 Å of each crystal mix, which for a reactive metal can take up most or all of the contact, as that may be only 11 Å thick", "the search is short and can miss the lowest arrangement, and the barriers have no image lowering or band bending", "the k-mesh is shifted to leave out the zone's centre, so states at a band's very edge aren't sampled; a negative barrier means that the Fermi level lies in the band, and its size is rough", "VASP supplied the band edges' small steps from the k-mesh to the true extrema, and the spin–orbit shift"], "electron_barrier_eV": 0.62, "hole_barrier_eV": 1.67, "hse06_band_gap_eV": 2.29, "interface_energy_J_per_m2": 0.57, "interface_energy_with_no_reservoir_J_per_m2": 0.57, "values_are": "means over the cells", "cells_without_a_result": 0, "barrier_standard_error_eV": 0.2, "barrier_standard_error_is": "from these cells' scatter", "chemical_potentials_against_the_elements_eV": {"Zn": -0.85, "Se": -0.85, "Bi": 0.0}, "cells": [{"contact_face": "(0001)", "contact_strains_percent": [2.1, 0.1], "area_angstrom2": 90.8, "formula": "Bi40Se60Zn60", "electron_barrier_eV": 0.64, "hole_barrier_eV": 1.65, "interface_energy_J_per_m2": 0.49, "k_mesh": [4, 2, 1], "largest_force_eV_per_angstrom": 0.033, "relaxation_settled": true, "thickest_mixed_layer_angstrom": 0.0, "contact_atoms": 40, "contact_atoms_over_3.6_angstrom_from_the_semiconductors": 34, "structure_from_the_learned_potential": {"lattice_angstrom": [[-8.015, 0.0, 0.0], [-4.007, -11.334, 0.0], [2.623, 2.206, 47.952]], "species": ["Bi", "Bi", "Bi", "Bi", "Bi", "Bi", "Bi", "Bi", "Bi", "Bi", "Se", "Se", "Se", "Se", "Zn", "Zn", "Zn", "Zn", "Zn", "Zn", "Zn", "Zn", "Se", "Se", "Se", "Se", "Se", "Se", "Se", "Se", "Zn", "Zn", "Zn", "Zn", "Zn", "Zn", "Zn", "Zn", "Se", "Se", "Se", "Se", "Se", "Se", "Se", "Se", "Zn", "Zn", "Zn", "Zn", "Se", "Se", "Se", "Se", "Zn", "Zn", "Zn", "Zn", "Se", "Se", "Se", "Se", "Zn", "Zn", "Zn", "Zn", "Se", "Se", "Se", "Se", "Zn", "Zn", "Zn", "Zn", "Se", "Se", "Se", "Se", "Zn", "Zn", "Zn", "Zn", "Se", "Se", "Se", "Se", "Zn", "Zn", "Zn", "Zn", "Se", "Se", "Se", "Se", "Zn", "Zn", "Zn", "Zn", "Se", "Se", "Se", "Se", "Zn", "Zn", "Zn", "Zn", "Zn", "Zn", "Zn", "Zn", "Se", "Se", "Se", "Se", "Se", "Se", "Se", "Se", "Zn", "Zn", "Zn", "Zn", "Zn", "Zn", "Zn", "Zn", "Se", "Se", "Se", "Se", "Bi", "Bi", "Bi", "Bi", "Bi", "Bi", "Bi", "Bi", "Bi", "Bi", "Bi", "Bi", "Bi", "Bi", "Bi", "Bi", "Bi", "Bi", "Bi", "Bi", "Bi", "Bi", "Bi", "Bi", "Bi", "Bi", "Bi", "Bi", "Bi", "Bi"], "cartesian_positions_angstrom": [[-6.678, -7.552, -18.629], [-2.689, -0.769, -18.587], [-2.748, -5.295, -18.571], [-10.801, -9.813, -18.554], [-6.732, -3.008, -18.518], [-8.088, -9.81, -17.096], [-8.083, -5.353, -17.048], [-4.061, -3.002, -16.985], [-4.089, -7.531, -16.954], [-8.087, -0.741, -16.935], [-6.013, -9.807, -14.154], [-5.992, -4.146, -14.138], [-2.02, -4.131, -14.138], [-10.023, -9.803, -14.132], [-4.01, -11.102, -13.833], [-8.018, -5.333, -13.681], [-4.002, -5.338, -13.592], [-8.018, -10.954, -13.559], [-6.016, -2.844, -12.062], [-6.008, -8.521, -12.071], [-1.994, -2.84, -12.058], [-10.02, -8.524, -12.055], [-8.013, -1.415, -12.059], [-8.015, -7.091, -12.037], [-4.007, -1.426, -11.995], [-4.007, -7.102, -11.99], [-6.011, -9.91, -10.039], [-6.013, -4.241, -10.035], [-2.001, -4.242, -10.035], [-10.018, -9.913, -10.028], [-8.014, -0.004, -10.022], [-8.013, -5.672, -10.005], [-4.007, -5.66, -9.979], [-4.005, 0.001, -9.977], [-6.011, -8.505, -8.013], [-1.997, -2.836, -8.011], [-6.016, -2.835, -8.01], [-10.017, -8.503, -8.009], [-8.015, -1.416, -8.025], [-8.014, -7.089, -8.017], [-4.008, -7.092, -8.007], [-4.007, -1.429, -8.005], [-10.018, -9.918, -6.011], [-6.011, -9.918, -6.011], [-6.011, -4.25, -6.011], [-2.004, -4.25, -6.011], [-8.014, -5.667, -6.011], [-4.007, -5.667, -6.011], [-4.007, 0.0, -6.011], [0.0, 0.0, -6.011], [-8.014, -7.084, -4.007], [-4.007, -7.084, -4.007], [-4.007, -1.417, -4.007], [-8.014, -1.417, -4.007], [-6.011, -2.834, -4.007], [-2.004, -2.834, -4.007], [-6.011, -8.501, -4.007], [-10.018, -8.501, -4.007], [-6.011, -4.25, -2.004], [-2.004, -4.25, -2.004], [-6.011, -9.918, -2.004], [-10.018, -9.918, -2.004], [-4.007, 0.0, -2.004], [0.0, 0.0, -2.004], [-4.007, -5.667, -2.004], [-8.014, -5.667, -2.004], [-4.007, -1.417, 0.0], [-8.014, -1.417, 0.0], [-4.007, -7.084, 0.0], [-8.014, -7.084, 0.0], [-6.011, -8.501, 0.0], [-10.018, -8.501, 0.0], [-2.004, -2.834, 0.0], [-6.011, -2.834, 0.0], [-6.011, -9.918, 2.004], [-10.018, -9.918, 2.004], [-2.004, -4.25, 2.004], [-6.011, -4.25, 2.004], [-4.007, -5.667, 2.004], [-8.014, -5.667, 2.004], [0.0, 0.0, 2.004], [-4.007, 0.0, 2.004], [-4.007, -7.084, 4.007], [-8.014, -7.084, 4.007], [-8.014, -1.417, 4.007], [-4.007, -1.417, 4.007], [-2.004, -2.834, 4.007], [-6.011, -2.834, 4.007], [-10.018, -8.501, 4.007], [-6.011, -8.501, 4.007], [-2.004, -4.25, 6.011], [-6.011, -4.25, 6.011], [-10.018, -9.918, 6.011], [-6.011, -9.918, 6.011], [0.0, 0.0, 6.011], [-4.007, 0.0, 6.011], [-8.014, -5.667, 6.011], [-4.007, -5.667, 6.011], [-8.014, -1.429, 8.005], [-8.013, -7.092, 8.006], [-4.007, -7.09, 8.016], [-4.005, -1.416, 8.024], [-10.016, -8.504, 8.01], [-6.003, -2.835, 8.01], [-2.006, -2.837, 8.011], [-6.008, -8.506, 8.013], [-8.011, 0.001, 9.977], [-8.01, -5.661, 9.978], [-4.004, -5.674, 10.004], [-4.004, -0.004, 10.02], [-10.016, -9.914, 10.029], [-2.004, -4.244, 10.035], [-6.005, -4.242, 10.034], [-6.009, -9.911, 10.039], [-8.01, -7.105, 11.988], [-8.011, -1.428, 11.994], [-4.003, -7.096, 12.034], [-4.005, -1.418, 12.055], [-10.01, -8.527, 12.06], [-2.009, -2.843, 12.06], [-6.009, -8.524, 12.074], [-6.0, -2.846, 12.062], [-4.001, -10.956, 13.555], [-8.015, -5.332, 13.578], [-4.004, -5.334, 13.671], [-8.008, -11.102, 13.825], [-10.01, -9.809, 14.136], [-1.986, -4.137, 14.139], [-6.026, -4.146, 14.139], [-6.005, -9.811, 14.157], [-3.936, -0.774, 16.955], [-7.931, -7.568, 16.982], [-7.961, -3.038, 17.008], [-3.939, -5.39, 17.069], [-3.938, -9.848, 17.112], [-5.286, -3.04, 18.533], [-9.238, -9.846, 18.571], [-9.275, -5.325, 18.591], [-1.32, -0.801, 18.606], [-5.339, -7.587, 18.648], [-2.65, -3.074, 21.12], [-6.66, -0.81, 21.118], [-6.662, -9.878, 21.132], [-10.658, -7.607, 21.134], [-6.658, -5.337, 21.128], [-7.999, -7.599, 22.711], [-3.996, -5.338, 22.704], [-8.011, -3.062, 22.702], [-4.005, -0.813, 22.704], [-3.992, -9.876, 22.702], [-9.407, -5.342, 25.257], [-5.4, -3.079, 25.263], [-1.381, -0.805, 25.263], [-9.399, -9.887, 25.26], [-5.402, -7.615, 25.262], [-6.743, -9.88, 26.845], [-10.749, -7.614, 26.832], [-6.75, -5.345, 26.836], [-2.738, -3.072, 26.838], [-6.743, -0.808, 26.846]]}, "structure_relaxed_in_r2scan": {"lattice_angstrom": [[-8.015, 0.0, 0.0], [-4.007, -11.334, 0.0], [2.68, 2.189, 47.947]], "species": ["Bi", "Bi", "Bi", "Bi", "Bi", "Bi", "Bi", "Bi", "Bi", "Bi", "Se", "Se", "Se", "Se", "Zn", "Zn", "Zn", "Zn", "Zn", "Zn", "Zn", "Zn", "Se", "Se", "Se", "Se", "Se", "Se", "Se", "Se", "Zn", "Zn", "Zn", "Zn", "Zn", "Zn", "Zn", "Zn", "Se", "Se", "Se", "Se", "Se", "Se", "Se", "Se", "Zn", "Zn", "Zn", "Zn", "Se", "Se", "Se", "Se", "Zn", "Zn", "Zn", "Zn", "Se", "Se", "Se", "Se", "Zn", "Zn", "Zn", "Zn", "Se", "Se", "Se", "Se", "Zn", "Zn", "Zn", "Zn", "Se", "Se", "Se", "Se", "Zn", "Zn", "Zn", "Zn", "Se", "Se", "Se", "Se", "Zn", "Zn", "Zn", "Zn", "Se", "Se", "Se", "Se", "Zn", "Zn", "Zn", "Zn", "Se", "Se", "Se", "Se", "Zn", "Zn", "Zn", "Zn", "Zn", "Zn", "Zn", "Zn", "Se", "Se", "Se", "Se", "Se", "Se", "Se", "Se", "Zn", "Zn", "Zn", "Zn", "Zn", "Zn", "Zn", "Zn", "Se", "Se", "Se", "Se", "Bi", "Bi", "Bi", "Bi", "Bi", "Bi", "Bi", "Bi", "Bi", "Bi", "Bi", "Bi", "Bi", "Bi", "Bi", "Bi", "Bi", "Bi", "Bi", "Bi", "Bi", "Bi", "Bi", "Bi", "Bi", "Bi", "Bi", "Bi", "Bi", "Bi"], "cartesian_positions_angstrom": [[-6.668, -7.559, -18.664], [-2.675, -0.77, -18.603], [-2.748, -5.298, -18.583], [-10.801, -9.817, -18.561], [-6.731, -3.021, -18.52], [-8.072, -9.806, -17.102], [-8.075, -5.382, -17.032], [-4.051, -2.994, -16.978], [-4.087, -7.53, -16.941], [-8.077, -0.756, -16.903], [-6.01, -9.81, -14.162], [-5.991, -4.147, -14.132], [-2.024, -4.128, -14.133], [-10.028, -9.811, -14.129], [-4.013, -11.126, -13.86], [-8.02, -5.349, -13.714], [-4.003, -5.332, -13.577], [-8.016, -10.949, -13.556], [-6.019, -2.847, -12.076], [-6.008, -8.526, -12.094], [-1.994, -2.843, -12.07], [-10.021, -8.529, -12.071], [-8.013, -1.417, -12.047], [-8.015, -7.092, -12.036], [-4.007, -1.425, -11.986], [-4.006, -7.104, -11.978], [-6.011, -9.909, -10.037], [-6.014, -4.242, -10.029], [-2.0, -4.244, -10.029], [-10.016, -9.912, -10.023], [-8.014, 0.001, -10.032], [-8.013, -5.673, -10.018], [-4.008, -5.658, -9.982], [-4.005, 0.003, -9.981], [-6.012, -8.506, -8.024], [-1.996, -2.837, -8.02], [-6.017, -2.835, -8.02], [-10.016, -8.503, -8.018], [-8.015, -1.412, -8.021], [-8.013, -7.086, -8.015], [-4.008, -7.09, -8.002], [-4.006, -1.427, -8.001], [-10.018, -9.918, -6.011], [-6.011, -9.918, -6.011], [-6.011, -4.25, -6.011], [-2.004, -4.25, -6.011], [-8.014, -5.667, -6.011], [-4.007, -5.667, -6.011], [-4.007, 0.0, -6.011], [0.0, 0.0, -6.011], [-8.014, -7.084, -4.007], [-4.007, -7.084, -4.007], [-4.007, -1.417, -4.007], [-8.014, -1.417, -4.007], [-6.011, -2.834, -4.007], [-2.004, -2.834, -4.007], [-6.011, -8.501, -4.007], [-10.018, -8.501, -4.007], [-6.011, -4.25, -2.004], [-2.004, -4.25, -2.004], [-6.011, -9.918, -2.004], [-10.018, -9.918, -2.004], [-4.007, 0.0, -2.004], [0.0, 0.0, -2.004], [-4.007, -5.667, -2.004], [-8.014, -5.667, -2.004], [-4.007, -1.417, 0.0], [-8.014, -1.417, 0.0], [-4.007, -7.084, 0.0], [-8.014, -7.084, 0.0], [-6.011, -8.501, 0.0], [-10.018, -8.501, 0.0], [-2.004, -2.834, 0.0], [-6.011, -2.834, 0.0], [-6.011, -9.918, 2.004], [-10.018, -9.918, 2.004], [-2.004, -4.25, 2.004], [-6.011, -4.25, 2.004], [-4.007, -5.667, 2.004], [-8.014, -5.667, 2.004], [0.0, 0.0, 2.004], [-4.007, 0.0, 2.004], [-4.007, -7.084, 4.007], [-8.014, -7.084, 4.007], [-8.014, -1.417, 4.007], [-4.007, -1.417, 4.007], [-2.004, -2.834, 4.007], [-6.011, -2.834, 4.007], [-10.018, -8.501, 4.007], [-6.011, -8.501, 4.007], [-2.004, -4.25, 6.011], [-6.011, -4.25, 6.011], [-10.018, -9.918, 6.011], [-6.011, -9.918, 6.011], [0.0, 0.0, 6.011], [-4.007, 0.0, 6.011], [-8.014, -5.667, 6.011], [-4.007, -5.667, 6.011], [-8.013, -1.427, 8.002], [-8.012, -7.09, 8.002], [-4.007, -7.086, 8.015], [-4.005, -1.413, 8.021], [-10.018, -8.504, 8.02], [-6.003, -2.836, 8.021], [-2.008, -2.837, 8.021], [-6.008, -8.507, 8.024], [-8.012, 0.003, 9.983], [-8.011, -5.659, 9.984], [-4.005, -5.674, 10.019], [-4.005, 0.001, 10.03], [-10.016, -9.912, 10.026], [-2.004, -4.244, 10.031], [-6.005, -4.243, 10.031], [-6.008, -9.91, 10.038], [-8.011, -7.104, 11.98], [-8.011, -1.425, 11.99], [-4.003, -7.093, 12.038], [-4.005, -1.418, 12.046], [-10.011, -8.529, 12.076], [-2.01, -2.844, 12.074], [-6.01, -8.527, 12.096], [-5.999, -2.848, 12.078], [-4.004, -10.948, 13.559], [-8.015, -5.326, 13.573], [-4.0, -5.35, 13.715], [-8.008, -11.121, 13.851], [-10.007, -9.81, 14.136], [-1.982, -4.13, 14.138], [-6.026, -4.146, 14.136], [-6.011, -9.811, 14.164], [-3.959, -0.777, 16.914], [-7.955, -7.563, 16.957], [-7.984, -3.02, 16.997], [-3.963, -5.411, 17.038], [-3.969, -9.842, 17.113], [-5.297, -3.05, 18.531], [-9.256, -9.848, 18.575], [-9.292, -5.326, 18.595], [-1.35, -0.799, 18.622], [-5.367, -7.588, 18.673], [-2.666, -3.072, 21.126], [-6.666, -0.811, 21.119], [-6.675, -9.879, 21.135], [-10.666, -7.603, 21.132], [-6.666, -5.332, 21.126], [-8.005, -7.597, 22.727], [-4.004, -5.34, 22.725], [-8.019, -3.064, 22.721], [-4.011, -0.812, 22.731], [-3.998, -9.875, 22.715], [-9.387, -5.348, 25.234], [-5.381, -3.088, 25.239], [-1.354, -0.81, 25.244], [-9.376, -9.894, 25.228], [-5.386, -7.622, 25.244], [-6.725, -9.888, 26.841], [-10.724, -7.626, 26.823], [-6.73, -5.349, 26.836], [-2.715, -3.076, 26.831], [-6.71, -0.812, 26.842]]}}, {"contact_face": "(10-11)", "contact_strains_percent": [0.5, -4.2], "area_angstrom2": 113.5, "formula": "Bi48Se75Zn75", "electron_barrier_eV": 0.96, "hole_barrier_eV": 1.33, "interface_energy_J_per_m2": 0.63, "k_mesh": [4, 2, 1], "largest_force_eV_per_angstrom": 0.054, "relaxation_settled": true, "thickest_mixed_layer_angstrom": 0.0, "contact_atoms": 48, "contact_atoms_over_3.6_angstrom_from_the_semiconductors": 38, "structure_from_the_learned_potential": {"lattice_angstrom": [[-8.015, 5.667, 0.0], [-4.007, -11.334, 0.0], [0.463, 6.343, 47.49]], "species": ["Bi", "Bi", "Bi", "Bi", "Bi", "Bi", "Bi", "Bi", "Bi", "Bi", "Bi", "Bi", "Se", "Se", "Se", "Se", "Se", "Zn", "Zn", "Zn", "Zn", "Zn", "Zn", "Zn", "Zn", "Zn", "Zn", "Se", "Se", "Se", "Se", "Se", "Se", "Se", "Se", "Se", "Se", "Zn", "Zn", "Zn", "Zn", "Zn", "Zn", "Zn", "Zn", "Zn", "Zn", "Se", "Se", "Se", "Se", "Se", "Se", "Se", "Se", "Se", "Se", "Zn", "Zn", "Zn", "Zn", "Zn", "Se", "Se", "Se", "Se", "Se", "Zn", "Zn", "Zn", "Zn", "Zn", "Se", "Se", "Se", "Se", "Se", "Zn", "Zn", "Zn", "Zn", "Zn", "Se", "Se", "Se", "Se", "Se", "Zn", "Zn", "Zn", "Zn", "Zn", "Se", "Se", "Se", "Se", "Se", "Zn", "Zn", "Zn", "Zn", "Zn", "Se", "Se", "Se", "Se", "Se", "Zn", "Zn", "Zn", "Zn", "Zn", "Se", "Se", "Se", "Se", "Se", "Zn", "Zn", "Zn", "Zn", "Zn", "Se", "Se", "Se", "Se", "Se", "Zn", "Zn", "Zn", "Zn", "Zn", "Zn", "Zn", "Zn", "Zn", "Zn", "Se", "Se", "Se", "Se", "Se", "Se", "Se", "Se", "Se", "Se", "Zn", "Zn", "Zn", "Zn", "Zn", "Zn", "Zn", "Zn", "Zn", "Zn", "Se", "Se", "Se", "Se", "Se", "Bi", "Bi", "Bi", "Bi", "Bi", "Bi", "Bi", "Bi", "Bi", "Bi", "Bi", "Bi", "Bi", "Bi", "Bi", "Bi", "Bi", "Bi", "Bi", "Bi", "Bi", "Bi", "Bi", "Bi", "Bi", "Bi", "Bi", "Bi", "Bi", "Bi", "Bi", "Bi", "Bi", "Bi", "Bi", "Bi"], "cartesian_positions_angstrom": [[-1.288, -0.65, -18.438], [-5.367, -7.216, -18.468], [-9.216, 0.28, -18.452], [-9.208, -4.381, -18.461], [-5.297, -2.504, -18.406], [-5.245, 2.269, -18.367], [-3.874, -9.694, -17.019], [-3.872, -5.07, -16.98], [-7.901, 2.566, -16.894], [-3.908, -0.295, -16.884], [-7.901, -2.144, -16.849], [-7.924, -6.791, -16.823], [-6.043, -4.132, -14.164], [-1.992, 1.546, -14.129], [-6.031, 1.506, -14.139], [-10.01, -4.183, -14.122], [-1.976, -4.122, -14.093], [-3.994, 0.221, -13.87], [-8.003, -5.478, -13.811], [-4.016, -5.322, -13.71], [-8.016, 0.338, -13.547], [-4.019, -10.966, -13.542], [-6.004, -2.865, -12.07], [-10.021, -2.858, -12.061], [-5.994, 2.802, -12.063], [-6.014, -8.51, -12.053], [-2.018, -2.827, -12.025], [-4.018, -1.412, -12.069], [-8.015, -7.098, -12.029], [-4.004, -7.081, -12.053], [-8.015, -1.449, -11.98], [-8.007, 4.229, -11.987], [-6.006, -4.253, -10.039], [-2.003, 1.418, -10.034], [-6.012, 1.415, -10.032], [-2.007, -4.249, -10.02], [-10.02, -4.246, -10.029], [-4.008, -0.009, -10.031], [-8.014, -5.668, -10.011], [-4.004, -5.68, -10.012], [-8.016, -0.002, -9.973], [-8.012, 5.665, -9.976], [-6.003, -2.843, -8.016], [-6.013, -8.507, -8.013], [-6.005, 2.828, -8.012], [-2.01, -2.835, -8.006], [-10.021, -2.838, -8.009], [-4.009, -1.415, -8.027], [-8.014, -7.086, -8.02], [-4.01, -7.09, -8.019], [-8.013, -1.43, -8.003], [-8.015, 4.238, -8.004], [-6.011, -4.25, -6.011], [-6.011, 1.417, -6.011], [-2.004, -4.25, -6.011], [-6.011, -9.918, -6.011], [-10.018, -4.25, -6.011], [-4.007, 0.0, -6.011], [-8.014, -5.667, -6.011], [0.0, 0.0, -6.011], [-4.007, -5.667, -6.011], [-8.014, 0.0, -6.011], [-4.007, -1.417, -4.007], [-8.014, -7.084, -4.007], [-8.014, 4.25, -4.007], [-4.007, -7.084, -4.007], [-8.014, -1.417, -4.007], [-6.011, -8.501, -4.007], [-6.011, -2.834, -4.007], [-10.018, -2.834, -4.007], [-2.004, -2.834, -4.007], [-6.011, 2.834, -4.007], [-6.011, -9.918, -2.004], [-6.011, -4.25, -2.004], [-10.018, -4.25, -2.004], [-2.004, -4.25, -2.004], [-6.011, 1.417, -2.004], [-4.007, -5.667, -2.004], [-4.007, 0.0, -2.004], [-8.014, 0.0, -2.004], [-4.007, -11.334, -2.004], [-8.014, -5.667, -2.004], [-4.007, -7.084, 0.0], [-4.007, -1.417, 0.0], [-8.014, -1.417, 0.0], [-8.014, 4.25, 0.0], [-8.014, -7.084, 0.0], [-2.004, -2.834, 0.0], [-6.011, -8.501, 0.0], [-6.011, 2.834, 0.0], [-10.018, -2.834, 0.0], [-6.011, -2.834, 0.0], [-2.004, -4.25, 2.004], [-6.011, -9.918, 2.004], [-6.011, 1.417, 2.004], [-10.018, -4.25, 2.004], [-6.011, -4.25, 2.004], [-4.007, -11.334, 2.004], [-4.007, -5.667, 2.004], [-8.014, -5.667, 2.004], [-8.014, 0.0, 2.004], [-4.007, 0.0, 2.004], [-8.014, 4.25, 4.007], [-4.007, -7.084, 4.007], [-8.014, -7.084, 4.007], [-8.014, -1.417, 4.007], [-4.007, -1.417, 4.007], [-10.018, -2.834, 4.007], [-2.004, -2.834, 4.007], [-6.011, -2.834, 4.007], [-6.011, 2.834, 4.007], [-6.011, -8.501, 4.007], [-10.018, -4.25, 6.011], [-2.004, -4.25, 6.011], [-6.011, -4.25, 6.011], [-6.011, 1.417, 6.011], [-6.011, -9.918, 6.011], [-8.014, 0.0, 6.011], [-4.007, -11.334, 6.011], [-4.007, 0.0, 6.011], [-8.014, -5.667, 6.011], [-4.007, -5.667, 6.011], [-8.012, -7.098, 8.0], [-4.005, -1.428, 8.004], [-8.017, -1.428, 8.009], [-4.007, -7.08, 8.027], [-8.016, 4.251, 8.028], [-6.017, 2.832, 8.008], [-10.025, -2.838, 8.01], [-6.01, -2.84, 8.012], [-1.996, -2.842, 8.017], [-6.001, -8.507, 8.014], [-8.013, -5.669, 9.971], [-4.008, 0.002, 9.976], [-8.01, -0.013, 9.994], [-4.005, -5.668, 10.029], [-8.016, 5.651, 10.039], [-10.022, -4.256, 10.02], [-6.015, 1.421, 10.024], [-1.997, -4.254, 10.035], [-6.011, -4.248, 10.032], [-2.0, 1.414, 10.032], [-8.009, -7.116, 11.972], [-4.001, -1.449, 11.979], [-8.01, -1.443, 12.012], [-4.007, -7.077, 12.056], [-8.026, 4.263, 12.089], [-10.042, -2.843, 12.03], [-6.034, 2.835, 12.042], [-1.993, -2.865, 12.066], [-5.979, -8.524, 12.056], [-5.998, -2.872, 12.076], [-8.011, -5.303, 13.511], [-3.989, 0.338, 13.548], [-8.04, 0.34, 13.617], [-4.005, -5.551, 13.956], [-4.013, -11.114, 13.918], [-10.001, -4.134, 14.096], [-6.001, 1.494, 14.091], [-2.026, -4.145, 14.147], [-6.004, -4.186, 14.138], [-2.023, 1.539, 14.143], [-4.092, -6.964, 16.724], [-8.094, 5.172, 16.856], [-4.144, -2.286, 16.804], [-4.117, 2.422, 16.888], [-8.136, -4.198, 16.982], [-8.142, 0.47, 16.985], [-10.831, -3.838, 18.367], [-2.814, -4.768, 18.379], [-6.743, 2.754, 18.44], [-2.724, -0.094, 18.35], [-6.666, -6.696, 18.372], [-6.7, -1.96, 18.464], [-5.69, -4.028, 20.953], [-9.72, -1.201, 20.916], [-9.726, -5.892, 20.894], [-5.693, 0.687, 20.94], [-5.697, -8.724, 20.915], [-1.696, -2.138, 20.915], [-8.326, 1.012, 22.454], [-4.292, -1.806, 22.483], [-4.295, -6.542, 22.486], [-0.303, 0.07, 22.455], [-8.338, -3.685, 22.447], [-4.312, 2.937, 22.446], [-7.289, -5.753, 24.992], [-11.293, -2.883, 25.034], [-7.301, 3.748, 25.0], [-7.304, -1.017, 24.998], [-3.276, 0.892, 24.992], [-3.273, -3.838, 25.028], [-9.894, -0.673, 26.575], [-5.911, -3.53, 26.539], [-5.911, -8.224, 26.545], [-1.894, -1.594, 26.541], [-9.891, -5.407, 26.562], [-5.906, 1.198, 26.526]]}, "structure_relaxed_in_r2scan": {"lattice_angstrom": [[-8.015, 5.667, 0.0], [-4.007, -11.334, 0.0], [0.453, 6.364, 47.445]], "species": ["Bi", "Bi", "Bi", "Bi", "Bi", "Bi", "Bi", "Bi", "Bi", "Bi", "Bi", "Bi", "Se", "Se", "Se", "Se", "Se", "Zn", "Zn", "Zn", "Zn", "Zn", "Zn", "Zn", "Zn", "Zn", "Zn", "Se", "Se", "Se", "Se", "Se", "Se", "Se", "Se", "Se", "Se", "Zn", "Zn", "Zn", "Zn", "Zn", "Zn", "Zn", "Zn", "Zn", "Zn", "Se", "Se", "Se", "Se", "Se", "Se", "Se", "Se", "Se", "Se", "Zn", "Zn", "Zn", "Zn", "Zn", "Se", "Se", "Se", "Se", "Se", "Zn", "Zn", "Zn", "Zn", "Zn", "Se", "Se", "Se", "Se", "Se", "Zn", "Zn", "Zn", "Zn", "Zn", "Se", "Se", "Se", "Se", "Se", "Zn", "Zn", "Zn", "Zn", "Zn", "Se", "Se", "Se", "Se", "Se", "Zn", "Zn", "Zn", "Zn", "Zn", "Se", "Se", "Se", "Se", "Se", "Zn", "Zn", "Zn", "Zn", "Zn", "Se", "Se", "Se", "Se", "Se", "Zn", "Zn", "Zn", "Zn", "Zn", "Se", "Se", "Se", "Se", "Se", "Zn", "Zn", "Zn", "Zn", "Zn", "Zn", "Zn", "Zn", "Zn", "Zn", "Se", "Se", "Se", "Se", "Se", "Se", "Se", "Se", "Se", "Se", "Zn", "Zn", "Zn", "Zn", "Zn", "Zn", "Zn", "Zn", "Zn", "Zn", "Se", "Se", "Se", "Se", "Se", "Bi", "Bi", "Bi", "Bi", "Bi", "Bi", "Bi", "Bi", "Bi", "Bi", "Bi", "Bi", "Bi", "Bi", "Bi", "Bi", "Bi", "Bi", "Bi", "Bi", "Bi", "Bi", "Bi", "Bi", "Bi", "Bi", "Bi", "Bi", "Bi", "Bi", "Bi", "Bi", "Bi", "Bi", "Bi", "Bi"], "cartesian_positions_angstrom": [[-1.303, -0.614, -18.433], [-5.398, -7.216, -18.475], [-9.217, 0.305, -18.45], [-9.226, -4.341, -18.455], [-5.304, -2.517, -18.394], [-5.254, 2.299, -18.359], [-3.897, -9.676, -16.989], [-3.874, -5.121, -16.946], [-7.913, 2.585, -16.874], [-3.918, -0.321, -16.851], [-7.903, -2.137, -16.809], [-7.936, -6.792, -16.778], [-6.044, -4.131, -14.168], [-1.986, 1.545, -14.137], [-6.016, 1.498, -14.138], [-9.999, -4.19, -14.119], [-1.961, -4.118, -14.093], [-3.979, 0.176, -13.925], [-7.99, -5.492, -13.809], [-4.008, -5.345, -13.768], [-8.003, 0.342, -13.533], [-4.016, -10.962, -13.528], [-5.999, -2.87, -12.091], [-10.021, -2.858, -12.078], [-5.991, 2.795, -12.082], [-6.009, -8.515, -12.071], [-2.019, -2.83, -12.038], [-4.014, -1.41, -12.063], [-8.012, -7.104, -12.012], [-4.002, -7.076, -12.059], [-8.012, -1.45, -11.966], [-8.004, 4.229, -11.971], [-6.005, -4.25, -10.04], [-2.001, 1.421, -10.031], [-6.011, 1.419, -10.028], [-2.006, -4.247, -10.016], [-10.02, -4.241, -10.025], [-4.008, -0.004, -10.042], [-8.015, -5.662, -10.016], [-4.004, -5.678, -10.027], [-8.016, 0.001, -9.975], [-8.01, 5.669, -9.975], [-6.002, -2.844, -8.027], [-6.013, -8.506, -8.022], [-6.004, 2.828, -8.02], [-2.012, -2.835, -8.014], [-10.022, -2.836, -8.017], [-4.008, -1.411, -8.024], [-8.014, -7.083, -8.015], [-4.01, -7.086, -8.018], [-8.011, -1.429, -7.997], [-8.014, 4.239, -7.997], [-6.011, -4.25, -6.011], [-6.011, 1.417, -6.011], [-2.004, -4.25, -6.011], [-6.011, -9.918, -6.011], [-10.018, -4.25, -6.011], [-4.007, 0.0, -6.011], [-8.014, -5.667, -6.011], [0.0, 0.0, -6.011], [-4.007, -5.667, -6.011], [-8.014, 0.0, -6.011], [-4.007, -1.417, -4.007], [-8.014, -7.084, -4.007], [-8.014, 4.25, -4.007], [-4.007, -7.084, -4.007], [-8.014, -1.417, -4.007], [-6.011, -8.501, -4.007], [-6.011, -2.834, -4.007], [-10.018, -2.834, -4.007], [-2.004, -2.834, -4.007], [-6.011, 2.834, -4.007], [-6.011, -9.918, -2.004], [-6.011, -4.25, -2.004], [-10.018, -4.25, -2.004], [-2.004, -4.25, -2.004], [-6.011, 1.417, -2.004], [-4.007, -5.667, -2.004], [-4.007, 0.0, -2.004], [-8.014, 0.0, -2.004], [-4.007, -11.334, -2.004], [-8.014, -5.667, -2.004], [-4.007, -7.084, 0.0], [-4.007, -1.417, 0.0], [-8.014, -1.417, 0.0], [-8.014, 4.25, 0.0], [-8.014, -7.084, 0.0], [-2.004, -2.834, 0.0], [-6.011, -8.501, 0.0], [-6.011, 2.834, 0.0], [-10.018, -2.834, 0.0], [-6.011, -2.834, 0.0], [-2.004, -4.25, 2.004], [-6.011, -9.918, 2.004], [-6.011, 1.417, 2.004], [-10.018, -4.25, 2.004], [-6.011, -4.25, 2.004], [-4.007, -11.334, 2.004], [-4.007, -5.667, 2.004], [-8.014, -5.667, 2.004], [-8.014, 0.0, 2.004], [-4.007, 0.0, 2.004], [-8.014, 4.25, 4.007], [-4.007, -7.084, 4.007], [-8.014, -7.084, 4.007], [-8.014, -1.417, 4.007], [-4.007, -1.417, 4.007], [-10.018, -2.834, 4.007], [-2.004, -2.834, 4.007], [-6.011, -2.834, 4.007], [-6.011, 2.834, 4.007], [-6.011, -8.501, 4.007], [-10.018, -4.25, 6.011], [-2.004, -4.25, 6.011], [-6.011, -4.25, 6.011], [-6.011, 1.417, 6.011], [-6.011, -9.918, 6.011], [-8.014, 0.0, 6.011], [-4.007, -11.334, 6.011], [-4.007, 0.0, 6.011], [-8.014, -5.667, 6.011], [-4.007, -5.667, 6.011], [-8.013, -7.095, 7.996], [-4.006, -1.425, 8.0], [-8.017, -1.424, 8.006], [-4.008, -7.075, 8.024], [-8.018, 4.256, 8.025], [-6.02, 2.834, 8.018], [-10.028, -2.836, 8.02], [-6.012, -2.839, 8.023], [-1.997, -2.84, 8.026], [-6.001, -8.505, 8.024], [-8.016, -5.666, 9.976], [-4.011, 0.009, 9.979], [-8.013, -0.009, 10.003], [-4.009, -5.662, 10.042], [-8.019, 5.657, 10.049], [-10.025, -4.25, 10.019], [-6.018, 1.427, 10.023], [-1.999, -4.247, 10.033], [-6.015, -4.242, 10.032], [-2.003, 1.422, 10.033], [-8.014, -7.112, 11.969], [-4.006, -1.442, 11.97], [-8.02, -1.438, 12.01], [-4.013, -7.064, 12.057], [-8.032, 4.267, 12.083], [-10.056, -2.842, 12.046], [-6.041, 2.839, 12.06], [-2.001, -2.868, 12.084], [-5.977, -8.521, 12.079], [-6.003, -2.867, 12.094], [-8.024, -5.291, 13.512], [-3.997, 0.342, 13.553], [-8.062, 0.342, 13.628], [-4.025, -5.571, 14.017], [-4.028, -11.132, 13.948], [-10.018, -4.132, 14.101], [-6.013, 1.498, 14.098], [-2.046, -4.135, 14.149], [-6.017, -4.17, 14.146], [-2.031, 1.545, 14.151], [-4.08, -6.956, 16.664], [-8.077, 5.14, 16.832], [-4.133, -2.249, 16.772], [-4.106, 2.449, 16.875], [-8.112, -4.187, 16.97], [-8.112, 0.45, 16.968], [-10.808, -3.901, 18.379], [-2.805, -4.781, 18.355], [-6.716, 2.698, 18.481], [-2.704, -0.093, 18.353], [-6.637, -6.688, 18.366], [-6.672, -1.982, 18.496], [-5.703, -3.998, 20.961], [-9.745, -1.155, 20.884], [-9.763, -5.842, 20.852], [-5.701, 0.712, 20.934], [-5.702, -8.676, 20.912], [-1.71, -2.091, 20.907], [-8.325, 1.0, 22.477], [-4.29, -1.821, 22.527], [-4.292, -6.537, 22.529], [-0.305, 0.075, 22.488], [-8.355, -3.685, 22.466], [-4.31, 2.923, 22.47], [-7.29, -5.749, 24.929], [-11.274, -2.876, 24.987], [-7.297, 3.765, 24.945], [-7.302, -1.01, 24.934], [-3.274, 0.906, 24.928], [-3.255, -3.826, 24.977], [-9.861, -0.714, 26.573], [-5.887, -3.578, 26.512], [-5.888, -8.251, 26.525], [-1.872, -1.621, 26.535], [-9.867, -5.445, 26.557], [-5.892, 1.166, 26.496]]}}, {"contact_face": "(01-12)", "contact_strains_percent": [6.8, -4.1], "area_angstrom2": 90.8, "formula": "Bi40Se60Zn60", "electron_barrier_eV": 0.28, "hole_barrier_eV": 2.01, "interface_energy_J_per_m2": 0.6, "k_mesh": [4, 2, 1], "largest_force_eV_per_angstrom": 0.041, "relaxation_settled": true, "thickest_mixed_layer_angstrom": 0.0, "contact_atoms": 40, "contact_atoms_over_3.6_angstrom_from_the_semiconductors": 40, "structure_from_the_learned_potential": {"lattice_angstrom": [[4.007, 5.667, 0.0], [-12.022, 5.667, 0.0], [-0.29, 0.0, 47.913]], "species": ["Bi", "Bi", "Bi", "Bi", "Bi", "Bi", "Bi", "Bi", "Se", "Se", "Se", "Se", "Zn", "Zn", "Zn", "Zn", "Zn", "Zn", "Zn", "Zn", "Se", "Se", "Se", "Se", "Se", "Se", "Se", "Se", "Zn", "Zn", "Zn", "Zn", "Zn", "Zn", "Zn", "Zn", "Se", "Se", "Se", "Se", "Se", "Se", "Se", "Se", "Zn", "Zn", "Zn", "Zn", "Se", "Se", "Se", "Se", "Zn", "Zn", "Zn", "Zn", "Se", "Se", "Se", "Se", "Zn", "Zn", "Zn", "Zn", "Se", "Se", "Se", "Se", "Zn", "Zn", "Zn", "Zn", "Se", "Se", "Se", "Se", "Zn", "Zn", "Zn", "Zn", "Se", "Se", "Se", "Se", "Zn", "Zn", "Zn", "Zn", "Se", "Se", "Se", "Se", "Zn", "Zn", "Zn", "Zn", "Se", "Se", "Se", "Se", "Zn", "Zn", "Zn", "Zn", "Zn", "Zn", "Zn", "Zn", "Se", "Se", "Se", "Se", "Se", "Se", "Se", "Se", "Zn", "Zn", "Zn", "Zn", "Zn", "Zn", "Zn", "Zn", "Se", "Se", "Se", "Se", "Bi", "Bi", "Bi", "Bi", "Bi", "Bi", "Bi", "Bi", "Bi", "Bi", "Bi", "Bi", "Bi", "Bi", "Bi", "Bi", "Bi", "Bi", "Bi", "Bi", "Bi", "Bi", "Bi", "Bi", "Bi", "Bi", "Bi", "Bi", "Bi", "Bi", "Bi", "Bi"], "cartesian_positions_angstrom": [[-8.372, 5.419, -17.53], [-3.336, 6.853, -17.607], [2.654, 4.03, -17.53], [-2.352, 2.582, -17.58], [1.142, 1.43, -17.586], [-5.874, 8.493, -17.578], [0.125, 5.656, -17.535], [-4.853, 4.264, -17.521], [-1.993, 1.518, -14.161], [-10.02, 7.188, -14.141], [-2.001, 7.2, -14.176], [-6.004, 7.185, -14.173], [-8.007, 6.025, -13.603], [0.0, 0.364, -13.563], [-3.998, 6.04, -13.578], [-0.004, 6.035, -13.605], [-1.995, 2.819, -12.077], [-10.019, 8.489, -12.059], [-6.002, 8.478, -12.085], [-1.997, 8.479, -12.081], [-8.009, 9.899, -12.002], [-8.008, 4.24, -12.018], [0.002, 4.248, -12.018], [-4.002, 4.239, -12.013], [-1.999, 1.424, -10.043], [-10.016, 7.088, -10.034], [-6.006, 7.089, -10.046], [-2.001, 7.092, -10.042], [-8.011, 11.332, -9.98], [0.003, 5.669, -9.988], [-8.009, 5.665, -9.989], [-4.001, 5.664, -9.986], [-2.001, 2.826, -8.012], [-10.017, 8.495, -8.008], [-2.001, 8.493, -8.012], [-6.008, 8.491, -8.013], [-4.005, 4.242, -8.012], [-8.013, 9.907, -8.009], [-8.013, 4.243, -8.014], [0.002, 4.244, -8.014], [-6.011, 7.084, -6.011], [-2.004, 7.084, -6.011], [-10.018, 7.084, -6.011], [-2.004, 1.417, -6.011], [-8.014, 5.667, -6.011], [-4.007, 5.667, -6.011], [-8.014, 11.334, -6.011], [0.0, 5.667, -6.011], [-8.014, 4.25, -4.007], [-4.007, 4.25, -4.007], [-8.014, 9.918, -4.007], [0.0, 4.25, -4.007], [-6.011, 8.501, -4.007], [-2.004, 8.501, -4.007], [-10.018, 8.501, -4.007], [-2.004, 2.834, -4.007], [-6.011, 7.084, -2.004], [-2.004, 7.084, -2.004], [-10.018, 7.084, -2.004], [-2.004, 1.417, -2.004], [-8.014, 5.667, -2.004], [-4.007, 5.667, -2.004], [0.0, 0.0, -2.004], [0.0, 5.667, -2.004], [-8.014, 4.25, 0.0], [-4.007, 4.25, 0.0], [-8.014, 9.918, 0.0], [0.0, 4.25, 0.0], [-6.011, 8.501, 0.0], [-2.004, 8.501, 0.0], [-10.018, 8.501, 0.0], [-2.004, 2.834, 0.0], [-6.011, 7.084, 2.004], [-2.004, 7.084, 2.004], [-10.018, 7.084, 2.004], [-2.004, 1.417, 2.004], [-8.014, 5.667, 2.004], [-4.007, 5.667, 2.004], [-8.014, 11.334, 2.004], [0.0, 5.667, 2.004], [-8.014, 4.25, 4.007], [-4.007, 4.25, 4.007], [-8.014, 9.918, 4.007], [0.0, 4.25, 4.007], [-6.011, 8.501, 4.007], [-2.004, 8.501, 4.007], [2.004, 2.834, 4.007], [-2.004, 2.834, 4.007], [-6.011, 7.084, 6.011], [-2.004, 7.084, 6.011], [-10.018, 7.084, 6.011], [-2.004, 1.417, 6.011], [-8.014, 5.667, 6.011], [-4.007, 5.667, 6.011], [-8.014, 11.334, 6.011], [0.0, 5.667, 6.011], [-0.001, 4.242, 8.013], [-8.015, 9.906, 8.01], [-4.008, 4.24, 8.011], [-8.016, 4.24, 8.011], [-10.019, 8.493, 8.01], [-2.003, 8.492, 8.012], [-2.003, 2.825, 8.012], [-6.01, 8.49, 8.013], [-0.001, 5.665, 9.988], [-4.005, 5.662, 9.985], [-8.016, 11.331, 9.981], [-8.014, 5.662, 9.985], [-10.02, 7.086, 10.036], [-2.005, 7.089, 10.042], [-2.005, 1.421, 10.043], [-6.011, 7.085, 10.042], [-0.006, 4.24, 12.014], [-4.008, 4.234, 12.009], [-8.017, 9.897, 12.002], [-8.017, 4.231, 12.008], [-10.025, 8.484, 12.065], [-2.004, 8.475, 12.084], [-2.005, 2.812, 12.082], [-6.013, 8.475, 12.081], [-0.011, 6.032, 13.594], [-3.999, 6.042, 13.565], [-0.005, 0.366, 13.561], [-8.016, 6.024, 13.582], [-10.023, 7.183, 14.148], [-2.005, 7.198, 14.177], [-2.004, 1.511, 14.166], [-6.012, 7.175, 14.165], [2.392, 4.034, 17.541], [-3.606, 6.848, 17.615], [-2.62, 2.591, 17.58], [-8.63, 5.429, 17.557], [-0.136, 5.662, 17.533], [-6.135, 8.502, 17.583], [-5.132, 4.262, 17.538], [0.878, 1.435, 17.6], [-8.175, 5.666, 20.666], [2.828, 4.255, 20.656], [-2.177, 2.836, 20.686], [-3.158, 7.085, 20.7], [0.395, 1.199, 20.687], [-0.592, 5.44, 20.661], [-5.6, 4.034, 20.665], [-6.619, 8.29, 20.684], [-6.139, 8.534, 23.959], [0.897, 1.442, 23.961], [-0.137, 5.669, 23.954], [-5.172, 4.262, 23.961], [2.374, 4.038, 23.961], [-2.668, 2.604, 23.96], [-3.655, 6.844, 23.965], [-8.627, 5.448, 23.97], [-8.183, 5.666, 27.264], [2.818, 4.252, 27.268], [-2.184, 2.835, 27.23], [-3.163, 7.087, 27.216], [0.383, 1.196, 27.237], [-0.6, 5.44, 27.26], [-5.606, 4.038, 27.262], [-6.629, 8.29, 27.236]]}, "structure_relaxed_in_r2scan": {"lattice_angstrom": [[4.007, 5.667, 0.0], [-12.022, 5.667, 0.0], [-0.264, -0.012, 48.039]], "species": ["Bi", "Bi", "Bi", "Bi", "Bi", "Bi", "Bi", "Bi", "Se", "Se", "Se", "Se", "Zn", "Zn", "Zn", "Zn", "Zn", "Zn", "Zn", "Zn", "Se", "Se", "Se", "Se", "Se", "Se", "Se", "Se", "Zn", "Zn", "Zn", "Zn", "Zn", "Zn", "Zn", "Zn", "Se", "Se", "Se", "Se", "Se", "Se", "Se", "Se", "Zn", "Zn", "Zn", "Zn", "Se", "Se", "Se", "Se", "Zn", "Zn", "Zn", "Zn", "Se", "Se", "Se", "Se", "Zn", "Zn", "Zn", "Zn", "Se", "Se", "Se", "Se", "Zn", "Zn", "Zn", "Zn", "Se", "Se", "Se", "Se", "Zn", "Zn", "Zn", "Zn", "Se", "Se", "Se", "Se", "Zn", "Zn", "Zn", "Zn", "Se", "Se", "Se", "Se", "Zn", "Zn", "Zn", "Zn", "Se", "Se", "Se", "Se", "Zn", "Zn", "Zn", "Zn", "Zn", "Zn", "Zn", "Zn", "Se", "Se", "Se", "Se", "Se", "Se", "Se", "Se", "Zn", "Zn", "Zn", "Zn", "Zn", "Zn", "Zn", "Zn", "Se", "Se", "Se", "Se", "Bi", "Bi", "Bi", "Bi", "Bi", "Bi", "Bi", "Bi", "Bi", "Bi", "Bi", "Bi", "Bi", "Bi", "Bi", "Bi", "Bi", "Bi", "Bi", "Bi", "Bi", "Bi", "Bi", "Bi", "Bi", "Bi", "Bi", "Bi", "Bi", "Bi", "Bi", "Bi"], "cartesian_positions_angstrom": [[-8.376, 5.458, -17.577], [-3.357, 6.89, -17.644], [2.648, 4.049, -17.589], [-2.363, 2.642, -17.634], [1.114, 1.422, -17.648], [-5.895, 8.5, -17.637], [0.118, 5.673, -17.574], [-4.893, 4.267, -17.581], [-1.977, 1.515, -14.147], [-10.008, 7.187, -14.123], [-1.991, 7.195, -14.161], [-5.999, 7.171, -14.147], [-8.004, 6.016, -13.592], [0.014, 0.367, -13.542], [-3.987, 6.028, -13.585], [0.011, 6.03, -13.612], [-1.987, 2.809, -12.091], [-10.016, 8.481, -12.072], [-6.001, 8.466, -12.094], [-1.991, 8.473, -12.095], [-8.003, 9.892, -11.977], [-8.006, 4.227, -11.993], [0.009, 4.247, -11.999], [-3.993, 4.232, -11.994], [-1.995, 1.425, -10.029], [-10.012, 7.089, -10.02], [-6.004, 7.086, -10.03], [-1.998, 7.092, -10.031], [-8.008, 11.333, -9.981], [0.006, 5.671, -9.993], [-8.008, 5.663, -9.993], [-3.999, 5.664, -9.991], [-2.0, 2.827, -8.021], [-10.017, 8.495, -8.018], [-2.001, 8.493, -8.022], [-6.007, 8.491, -8.023], [-4.004, 4.244, -8.002], [-8.011, 9.909, -7.998], [-8.012, 4.244, -8.003], [0.003, 4.247, -8.004], [-6.011, 7.084, -6.011], [-2.004, 7.084, -6.011], [-10.018, 7.084, -6.011], [-2.004, 1.417, -6.011], [-8.014, 5.667, -6.011], [-4.007, 5.667, -6.011], [-8.014, 11.334, -6.011], [0.0, 5.667, -6.011], [-8.014, 4.25, -4.007], [-4.007, 4.25, -4.007], [-8.014, 9.918, -4.007], [0.0, 4.25, -4.007], [-6.011, 8.501, -4.007], [-2.004, 8.501, -4.007], [-10.018, 8.501, -4.007], [-2.004, 2.834, -4.007], [-6.011, 7.084, -2.004], [-2.004, 7.084, -2.004], [-10.018, 7.084, -2.004], [-2.004, 1.417, -2.004], [-8.014, 5.667, -2.004], [-4.007, 5.667, -2.004], [0.0, 0.0, -2.004], [0.0, 5.667, -2.004], [-8.014, 4.25, 0.0], [-4.007, 4.25, 0.0], [-8.014, 9.918, 0.0], [0.0, 4.25, 0.0], [-6.011, 8.501, 0.0], [-2.004, 8.501, 0.0], [-10.018, 8.501, 0.0], [-2.004, 2.834, 0.0], [-6.011, 7.084, 2.004], [-2.004, 7.084, 2.004], [-10.018, 7.084, 2.004], [-2.004, 1.417, 2.004], [-8.014, 5.667, 2.004], [-4.007, 5.667, 2.004], [-8.014, 11.334, 2.004], [0.0, 5.667, 2.004], [-8.014, 4.25, 4.007], [-4.007, 4.25, 4.007], [-8.014, 9.918, 4.007], [0.0, 4.25, 4.007], [-6.011, 8.501, 4.007], [-2.004, 8.501, 4.007], [2.004, 2.834, 4.007], [-2.004, 2.834, 4.007], [-6.011, 7.084, 6.011], [-2.004, 7.084, 6.011], [-10.018, 7.084, 6.011], [-2.004, 1.417, 6.011], [-8.014, 5.667, 6.011], [-4.007, 5.667, 6.011], [-8.014, 11.334, 6.011], [0.0, 5.667, 6.011], [-0.001, 4.247, 8.004], [-8.014, 9.909, 7.997], [-4.007, 4.243, 8.001], [-8.015, 4.243, 8.001], [-10.02, 8.496, 8.016], [-2.004, 8.493, 8.021], [-2.003, 2.827, 8.02], [-6.011, 8.492, 8.02], [-0.0, 5.67, 9.992], [-4.005, 5.664, 9.988], [-8.014, 11.335, 9.978], [-8.015, 5.664, 9.988], [-10.018, 7.091, 10.018], [-2.004, 7.092, 10.029], [-2.002, 1.426, 10.028], [-6.01, 7.086, 10.025], [-0.002, 4.247, 11.999], [-4.004, 4.232, 11.991], [-8.013, 9.896, 11.974], [-8.016, 4.227, 11.987], [-10.025, 8.484, 12.067], [-2.001, 8.473, 12.091], [-1.998, 2.81, 12.09], [-6.013, 8.469, 12.084], [-0.003, 6.026, 13.618], [-4.0, 6.032, 13.577], [0.006, 0.372, 13.538], [-8.017, 6.018, 13.58], [-10.017, 7.192, 14.118], [-2.005, 7.198, 14.157], [-1.989, 1.515, 14.144], [-6.013, 7.176, 14.138], [2.391, 4.036, 17.537], [-3.614, 6.879, 17.592], [-2.62, 2.633, 17.578], [-8.635, 5.45, 17.528], [-0.136, 5.664, 17.513], [-6.153, 8.491, 17.587], [-5.15, 4.256, 17.526], [0.853, 1.411, 17.591], [-8.188, 5.653, 20.651], [2.829, 4.233, 20.654], [-2.178, 2.818, 20.681], [-3.171, 7.076, 20.686], [0.406, 1.216, 20.677], [-0.594, 5.468, 20.652], [-5.598, 4.061, 20.654], [-6.604, 8.305, 20.682], [-6.141, 8.522, 23.988], [0.887, 1.431, 23.988], [-0.156, 5.655, 23.98], [-5.173, 4.244, 23.985], [2.382, 4.055, 23.986], [-2.657, 2.616, 23.982], [-3.646, 6.862, 23.988], [-8.621, 5.47, 23.99], [-8.196, 5.654, 27.324], [2.823, 4.234, 27.323], [-2.188, 2.815, 27.296], [-3.18, 7.078, 27.286], [0.4, 1.218, 27.297], [-0.604, 5.466, 27.321], [-5.604, 4.062, 27.32], [-6.61, 8.305, 27.294]]}}], "notes_on_the_results": {"notes": ["the calculated gap is 0.2 to 0.4 eV narrower than the measured one"]}, "run_times": ["structure search with the learned potential PET-MAD, 3 runs (160 to 198 atoms): 560 to 658 s each on 16 vCPUs (AMD EPYC).", "r²SCAN relaxation in our DFT code, 3 runs (160 to 198 atoms): 158 to 276 s each on 60 vCPUs (Intel Xeon).", "r²SCAN single point in our DFT code (160 atoms): 620 s on 60 vCPUs (Intel Xeon).", "r²SCAN single point in our DFT code, 2 runs (160 to 198 atoms): 128 to 207 s each on 60 vCPUs (AMD EPYC, Intel Xeon)."]}